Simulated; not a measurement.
{"formula": "CoReO4", "space_group": "Cmmm", "property": "band gap", "method": {"name": "HSE06, without phonons or spin–orbit coupling", "program": "dft", "known_error": "In our tests on 44 magnetic insulators of 3d metals, HSE06 missed the measured gap, mostly an edge of absorption, by 0.7 eV on average, and was usually too wide."}, "notes": ["Whether the gap is direct is judged in the zone of the magnetic cell, which is twice as large as the crystal's primitive cell and folds its bands.", "Spin–orbit coupling, which is left out, may change this gap.", "An atomic sphere holds only a third to three quarters of a 4d or 5d ion's spin.", "The remaining notes are on the crystal's structure and ground state.", "A non-collinear magnetic order, of which none was calculated, may be lower.", "The magnetic orders were compared without spin–orbit coupling, which is strong on Re, and can change which is lowest.", "r²SCAN+U can choose the wrong magnetic order, or give one to a crystal that really has none."], "caution": "Some of these results are doubtful; see the notes after them.", "values": {"band_gap_eV": 2.0, "gap_type": "indirect", "least_direct_gap_eV": 2.24, "band_gap_with_spin_orbit_eV": null, "sizes_of_the_largest_moments_within_atomic_spheres_μB": {"Co": 2.57, "Re": 0.47}}, "structure": {"cell": {"a": 6.413, "b": 6.572, "c": 3.073}, "sites": [["Co", "2a", 0, 0, 0], ["Re", "2c", 0.5, 0, 0.5], ["O", "4h", 0.2156, 0, 0.5], ["O", "4i", 0, 0.3104, 0]], "relaxed_in": "r²SCAN+U (U = 2.3 eV on Co)", "starting_structure": "a calculated one from the Materials Project"}, "ground_state": {"method": "r²SCAN+U", "program": "dft", "energy_above_hull_meV_per_atom": 34, "band_gap_eV": 0.91, "band_gap_with_spin_orbit_eV": 0.87, "magnetic_order": "antiferromagnetic"}, "notes_on_the_results": {"notes": ["HSE06 can hold up moments and open a false gap in a compound of a 4d or 5d metal that is really a metal, as many ruthenates and molybdates are.", "HSE06 with spin–orbit coupling isn't set up here for magnets. The change that the coupling makes in r²SCAN+U would leave a gap of 1.96 eV, but what it does to this partly filled shell there needn't hold in HSE06.", "The remaining notes are on the crystal's structure and ground state.", "The crystal lies 34 meV per atom above another structure of this formula, one from our own calculations in space group C2/m."]}, "run_times": {"this_property": ["HSE06 single point with band energies (12 atoms, 72 k-points, bands at 12 k-points, spin-polarised): 43 s on 16 vCPUs (AMD EPYC)."]}}